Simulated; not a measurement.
{"formula": "PbPuCl6", "space_group": "R-3", "property": "band gap", "method": {"name": "HSE06, without phonons or spin–orbit coupling", "program": "dft", "known_error": "We have no test on such magnets, and in our tests on four magnetic dioxides of actinides HSE06 missed the measured gap by 0.3 eV on average."}, "notes": ["The least direct gap is taken within one spin.", "Spin–orbit coupling, which is left out, splits a partly filled f shell, and may change this gap markedly.", "Coordinates of k are in the reciprocal axes of the conventional cell.", "The remaining notes are on the crystal's structure and ground state.", "A partly filled 5f shell has several states in r²SCAN, and a calculation can end in one that is up to 0.1 eV per atom above the lowest, with another gap and another ranking of the magnetic orders.", "r²SCAN puts the filled 5f levels of plutonium too high and the empty ones too low, so the real gap may be much wider than r²SCAN's, as it was by 1.5 to 2 eV in our tests of three dioxides.", "r²SCAN+rVV10 can choose the wrong magnetic order, or give one to a crystal that really has none."], "caution": "The crystal's structure or ground state is in some doubt; see the notes after the results.", "values": {"band_gap_eV": 2.07, "gap_type": "indirect", "valence_top_at": "zone-boundary point k = (0, 0, 1.5)", "conduction_bottom_at": "zone-boundary point k = (0, 0.5, 1)", "least_direct_gap_eV": 2.17, "least_direct_gap_at": "zone-boundary point k = (0, 0, 1.5)", "band_gap_with_spin_orbit_eV": null}, "structure": {"cell": {"a": 6.546, "c": 19.057}, "sites": [["Pb", "3a", 0, 0, 0], ["Pu", "3b", 0, 0, 0.5], ["Cl", "18f", 0.0298, 0.3342, 0.4192]], "relaxed_in": "r²SCAN+rVV10", "starting_structure": "a calculated one from the Open Quantum Materials Database"}, "ground_state": {"method": "r²SCAN+rVV10", "program": "dft", "energy_above_hull_meV_per_atom": 39, "band_gap_eV": 0.88, "band_gap_with_spin_orbit_eV": 1.0, "magnetic_order": "ferromagnetic", "kind_of_order_is_decided_in_this_method": false}, "notes_on_the_results": {"notes": ["Both edges belong to the majority spin.", "HSE06 with spin–orbit coupling isn't set up here for magnets. The change that the coupling makes in r²SCAN+rVV10 would leave a gap of 2.19 eV, but what it does to this partly filled shell there needn't hold in HSE06.", "The remaining notes are on the crystal's structure and ground state.", "The ground state's moments on plutonium are the spins alone, without the orbital moments that spin–orbit coupling brings. The real moments on plutonium, and their order, may be quite different, or they may vanish.", "The magnetic order is undecided, since the lowest states are too close to rank with confidence.", "The gap depends on the order: in r²SCAN+rVV10 and on the same k-points, another state, with opposed spins and no net moment, has a gap that is 0.12 eV wider."]}, "run_times": {"this_property": ["HSE06 single point with band energies, 2 runs (8 atoms, 50 k-points, bands at 2 k-points, spin-polarised): 2.5 to 3.0 min each on 16 vCPUs (Intel Xeon).", "PBEsol+U single point, 2 runs (8 atoms, 16 k-points, spin-polarised): 4 to 11 s each on 4 vCPUs.", "PBEsol+U search for the lowest filling of the orbitals (8 atoms, 16 k-points, spin-polarised, light settings): 2.2 min on 4 vCPUs (Intel Xeon).", "Together these used 98 vCPU-minutes."]}}